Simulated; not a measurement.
{"formula": "Ca2Ni2Rh3B4", "space_group": "Fmmm", "property": "Bader charges", "method": {"name": "r²SCAN, with Bader's analysis of the density", "program": "our DFT code", "known_error": "In our tests on over 100 crystals, our DFT code's and VASP's mean charges of an element differed by 0.01 e in the median, and by about 0.3 e at most, in perchlorates, where our DFT code's match a calculation with all the electrons."}, "notes": ["Sites are numbered by element in the order of the structure's list, and are given only where an element's atoms differ by 0.05 e or more.", "A Bader charge is not an oxidation state: in a salt it's usually smaller, and in an alloy it also counts how the atoms share the space.", "Our own script averages the atoms' charges, and gives any maximum of the density on a bond between two like atoms of a non-metal or metalloid to those atoms.", "Electrons between the atoms, as in an electride, count as an atom's unless the density has a maximum there."], "structure": {"cell": {"a": 5.325, "b": 9.977, "c": 10.788}, "sites": [["Ca", "8i", 0, 0, 0.3517], ["Ni", "8e", 0.25, 0.25, 0], ["Rh", "4a", 0, 0, 0], ["Rh", "8f", 0.25, 0.25, 0.25], ["B", "16m", 0, 0.1621, 0.126]], "relaxed_in": "r²SCAN", "starting_structure": "a calculated one, made by putting other elements into a structure from the Materials Project or the Crystallography Open Database and relaxing it with the learned potential PET-OMat"}, "values": {"mean_charges_e": {"Ca": 1.41, "Ni": -0.03, "Rh": -0.67, "B": -0.19}, "charges_of_unlike_sites_e": {"Rh1": -0.77, "Rh2": -0.62}, "mean_basin_volumes_Å3": {"Ca": 12.9, "Ni": 12.9, "Rh": 18.1, "B": 9.3}}, "ground_state": {"method": "r²SCAN", "program": "our DFT code", "energy_above_hull_meV_per_atom": 28, "magnetic_order": "none"}, "run_times": {"this_property": ["Our DFT code, r²SCAN single point with Bader charges (11 atoms, 675 k-points): 41 s on 4 vCPUs (AMD EPYC)."]}}